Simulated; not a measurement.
{"formula": "Ba6P2NS", "space_group": "P2_1/c", "property": "band gap", "method": {"name": "HSE06, without phonons or spin–orbit coupling", "program": "dft", "known_error": "In our tests HSE06 left no gap in two magnets that are measured to have one of about 1 eV or more."}, "notes": ["The calculation keeps the crystal's symmetry, so it could miss a gap that needs orbitals or charges to order, or atoms to pair."], "caution": "The crystal's structure or ground state is in some doubt; see the notes after the results.", "values": {"band_gap_eV": 0.0}, "structure": {"cell": {"a": 7.356, "b": 8.342, "c": 13.063, "beta": 124.1}, "sites": [["Ba", "4e", 0.0986, 0.2047, 0.4348], ["Ba", "4e", 0.2348, 0.6733, 0.434], ["Ba", "4e", 0.3656, 0.0473, 0.233], ["P", "4e", 0.2023, 0.0975, 0.7479], ["N", "2a", 0, 0, 0], ["S", "2d", 0.5, 0, 0.5]], "relaxed_in": "r²SCAN+rVV10", "starting_structure": "a calculated one from the Alexandria database"}, "ground_state": {"method": "r²SCAN+rVV10", "program": "dft", "energy_above_hull_meV_per_atom": 84, "band_gap_eV": 0.0, "magnetic_order": "ferromagnetic", "kind_of_order_is_decided_in_this_method": false}, "notes_on_the_results": {"notes": ["The valence and conduction bands overlap, by at least 0.26 eV.", "It isn't counted as a half-metal in HSE06: the minority spin has a gap of 1.72 eV, but the Fermi level lies at or beyond its upper edge.", "The remaining notes are on the crystal's structure and ground state.", "The magnetic order is undecided, since a rougher run with opposed spins, which are slight within the atomic spheres, ended near or below parallel spins and wasn't followed up. DFT often gives a metal weak moments that the real one lacks, so this one's may not be real."]}, "run_times": {"this_property": ["HSE06 single point with band energies (20 atoms, 24 k-points, bands at 12 k-points, spin-polarised): 57 s on 32 vCPUs (Intel Xeon)."]}}